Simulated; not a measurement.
{"formula": "ScVRu2", "space_group": "P4/mmm", "property": "electric field gradients and quadrupole couplings", "method": {"name": "r²SCAN", "program": "dft", "known_error": "In our tests on 74 crystals, 83 quadrupole couplings of various elements lay typically 10% from the measured ones, and within 25% four times in five, though small ones can be far off."}, "notes": ["The gradients are for atoms at rest. Vzz is the tensor's principal value of largest size. A coupling is the size of eQVzz/h, for the isotope's tabulated quadrupole moment Q (Stone, IAEA, INDC(NDS)-0833, 2021)."], "caution": "Some of these results are doubtful; see the notes after them.", "values": {"sites": {"Sc": {"Vzz_1e21_V_per_m2": 0.07, "asymmetry": 0.0, "isotope": "45Sc", "quadrupole_coupling_size_MHz": 0.368, "highest_NQR_line_MHz": 0.079}, "V": {"Vzz_1e21_V_per_m2": -0.83, "asymmetry": 0.0, "Vzz_axis": "along c", "isotope": "51V", "quadrupole_coupling_size_MHz": 1.04, "highest_NQR_line_MHz": 0.223}, "Ru": {"Vzz_1e21_V_per_m2": 1.86, "asymmetry": 0.0, "isotope": "101Ru", "quadrupole_coupling_size_MHz": 20.7, "highest_NQR_line_MHz": 6.22}}}, "structure": {"cell": {"a": 3.063, "c": 6.294}, "sites": [["Sc", "1a", 0, 0, 0], ["V", "1b", 0, 0, 0.5], ["Ru", "2h", 0.5, 0.5, 0.2723]], "relaxed_in": "r²SCAN", "starting_structure": "a calculated one from the Open Quantum Materials Database"}, "ground_state": {"method": "r²SCAN", "program": "dft", "energy_above_hull_meV_per_atom": 0, "magnetic_order": "none"}, "notes_on_the_results": {"notes": ["By Löwdin's projections, V's d orbitals hold 3.76 electrons, and dxy + dx²−y² − (dxz + dyz)/2 − dz² is −0.01, with z along the axis of Vzz. These counts move charge from anions to cations, so they compare only between sites with like neighbours, and to about 0.03 electron. A positive imbalance makes Vzz more positive, but uneven p orbitals, which aren't counted, often outweigh it.", "At Sc and Ru, a coarser mesh of k-points may change the gradient by up to a quarter, or by 0.04 × 10²¹ V/m² where it is small.", "The remaining notes are on the crystal's structure and ground state.", "Learned potentials relaxed some other structures of this formula and put them higher, and DFT didn't calculate them, so one may still be lower."]}, "run_times": {"this_property": ["r²SCAN single point with electric field gradients (4 atoms, 16,848 k-points): 21 s on 16 vCPUs (AMD EPYC).", "r²SCAN single point with electric field gradients (4 atoms, 6,498 k-points): 25 s on 4 vCPUs (AMD EPYC).", "r²SCAN single point (4 atoms, 3,388 k-points): 19 s on 4 vCPUs (AMD EPYC).", "Together these used 8.5 vCPU-minutes."]}}